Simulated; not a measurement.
{"series": "HfO2, in a cell of 32 formula units, as a film at -1% strain", "what_changes": "the film's plane", "about": "These values are gathered from the members' own records, and the series may have further members that aren't given here. A pair of members is compared in the methods that have both. The methods disagree on it if two put it in opposite orders, each by more than any stated margin, and it's otherwise too close to tell if one is within that margin. Signs are counted likewise. A percentage is null where the mean size is within the margin. Agreement between methods doesn't show that they're right.", "quantities": [{"quantity": "the monoclinic (P2₁/c) phase's energy over that of the polar phase in the film's named orientation, in meV per formula unit", "methods_and_checks": ["DFT, from structures that the learned potential PET-MAD proposed. Each semilocal functional has its own relaxations, and any other method is a single point on those of r²SCAN+rVV10. A film is a bulk cell, strained from its own composition's stress-free polar phase. This phase takes its lowest orientation on that plane in r²SCAN+rVV10, while the polar one that it's set against isn't turned. The other methods mostly keep that orientation, which needn't be their lowest. The nearest checks against measurements follow, for r²SCAN+rVV10. The tetragonal phase's energy over the monoclinic's at 0 K, against the heats of that change in hot HfO2 and ZrO2: 28% too high on 2 values (mark 30%); the change is 98% off. This missed our marks. Whether the dopants with which one lab found a high remanent polarisation (Y, La, Sr, Ba, Nd, Sm and Er) favour polar over monoclinic HfO2, at 6.25%, more than those with a low one (Al, Ga, In, Mg, Co and Ni): 42 of 42 pairs go the right way. This met our marks. The order within either group wasn't tested. Which way HfO2's phases move with more Y, Sr, Ba, Mg or Ce, against experiment: 5 of 6 go the right way. This met our marks. The wrong one is Mg's."], "members": [{"member": "(001)", "r²SCAN+rVV10": -36.7, "r²SCAN": -52.2, "PBEsol": -52.2, "LDA": -41.6, "HSE06": -56.5, "RPA@r²SCAN": -34.5}, {"member": "(111)", "note": "Its own record lists a doubt. The cell that is listed as the monoclinic phase is strongly distorted, and lies 29% of the way to the tetragonal phase.", "r²SCAN": 10.8, "PBEsol": 20.7, "LDA": 41.3, "HSE06": -4.7}, {"member": "(011)", "r²SCAN+rVV10": 14.0, "r²SCAN": -4.7, "PBEsol": 0.4, "LDA": 17.6, "HSE06": -30.3}, {"member": "(101)", "note": "Its own record lists a doubt. The cell that is listed as the monoclinic phase is strongly distorted, and lies 33% of the way to the tetragonal phase.", "r²SCAN": 29.7, "PBEsol": 46.8, "LDA": 73.3, "HSE06": 10.4}]}, {"quantity": "the tetragonal (P4₂/nmc) phase's energy over that of the polar phase in the film's named orientation, in meV per formula unit", "methods_and_checks": ["DFT, from structures that the learned potential PET-MAD proposed. Each semilocal functional has its own relaxations, and any other method is a single point on those of r²SCAN+rVV10. A film is a bulk cell, strained from its own composition's stress-free polar phase. This phase takes its lowest orientation on that plane in r²SCAN+rVV10, while the polar one that it's set against isn't turned. The other methods mostly keep that orientation, which needn't be their lowest. The nearest checks against measurements follow, for r²SCAN+rVV10. The tetragonal phase's energy over the monoclinic's at 0 K, against the heats of that change in hot HfO2 and ZrO2: 28% too high on 2 values (mark 30%); the change is 98% off. This missed our marks. Whether the dopants with which one lab found a high remanent polarisation (Y, La, Sr, Ba, Nd, Sm and Er) favour polar over monoclinic HfO2, at 6.25%, more than those with a low one (Al, Ga, In, Mg, Co and Ni): 42 of 42 pairs go the right way. This met our marks. The order within either group wasn't tested. Which way HfO2's phases move with more Y, Sr, Ba, Mg or Ce, against experiment: 5 of 6 go the right way. This met our marks. The wrong one is Mg's."], "members": [{"member": "(001)", "r²SCAN+rVV10": 82.8, "r²SCAN": 84.7, "PBEsol": 76.3, "LDA": 69.3, "HSE06": 76.5, "RPA@r²SCAN": 75.0}, {"member": "(111)", "note": "Its own record lists a doubt. Of the Hf and Zr that could have eight bonds in the tetragonal cell, fewer keep them in r²SCAN (0%) than in r²SCAN+rVV10 (100%). So that cell has distorted there, and part of the difference between the functionals is one of structure.", "r²SCAN+rVV10": 77.4, "PBEsol": 71.5, "LDA": 64.4, "HSE06": 69.6}, {"member": "(011)", "note": "Its own record lists a doubt. The cell that is listed as tetragonal is so only on average. It has distorted with the cell's own period, and only 0% of the Hf and Zr that could have eight bonds keep them. An undistorted tetragonal phase would lie higher.", "r²SCAN+rVV10": 63.5, "r²SCAN": 61.7, "PBEsol": 57.2, "LDA": 57.6, "HSE06": 51.0}, {"member": "(101)", "r²SCAN+rVV10": 85.2, "r²SCAN": 86.5, "PBEsol": 78.7, "LDA": 71.4, "HSE06": 79.5}]}, {"quantity": "the best-oriented polar phase's energy over that of the polar phase in the film's named orientation, in meV per formula unit", "methods_and_checks": ["DFT, from structures that the learned potential PET-MAD proposed. Each semilocal functional has its own relaxations, and any other method is a single point on those of r²SCAN+rVV10. A film is a bulk cell, strained from its own composition's stress-free polar phase. This phase takes its lowest orientation on that plane in r²SCAN+rVV10, while the polar one that it's set against isn't turned. The other methods mostly keep that orientation, which needn't be their lowest. The nearest checks against measurements follow, for r²SCAN+rVV10. The tetragonal phase's energy over the monoclinic's at 0 K, against the heats of that change in hot HfO2 and ZrO2: 28% too high on 2 values (mark 30%); the change is 98% off. This missed our marks. Whether the dopants with which one lab found a high remanent polarisation (Y, La, Sr, Ba, Nd, Sm and Er) favour polar over monoclinic HfO2, at 6.25%, more than those with a low one (Al, Ga, In, Mg, Co and Ni): 42 of 42 pairs go the right way. This met our marks. The order within either group wasn't tested. Which way HfO2's phases move with more Y, Sr, Ba, Mg or Ce, against experiment: 5 of 6 go the right way. This met our marks. The wrong one is Mg's."], "members": [{"member": "(001)", "r²SCAN+rVV10": 0.0, "r²SCAN": 0.0, "PBEsol": 0.0, "LDA": 0.0, "HSE06": 0.0, "RPA@r²SCAN": 0.0}, {"member": "(111)", "r²SCAN+rVV10": 0.0, "r²SCAN": 0.0, "PBEsol": 0.0, "LDA": 0.0, "HSE06": 0.0}, {"member": "(011)", "r²SCAN+rVV10": 0.0, "r²SCAN": 0.0, "PBEsol": 0.0, "LDA": 0.0, "HSE06": 0.0}, {"member": "(101)", "r²SCAN+rVV10": 0.0, "r²SCAN": 0.0, "PBEsol": 0.0, "LDA": 0.0, "HSE06": 0.0}], "agreement": {"margin": 2.0, "all methods": {"on_each_member's_sign": {"agree": 0, "disagree": 0, "too_close_to_tell": 4}, "on_each_pair's_order": {"agree": 0, "disagree": 0, "too_close_to_tell": 6}}, "r²SCAN against r²SCAN+rVV10": {"on_each_member's_sign": {"agree": 0, "disagree": 0, "too_close_to_tell": 4}, "on_each_pair's_order": {"agree": 0, "disagree": 0, "too_close_to_tell": 6}, "mean_difference": 0.0, "mean_absolute_difference_as_percent_of_the_mean_size": null, "mean_absolute_difference_in_changes_between_members_as_percent_of_their_mean_size": null}, "PBEsol against r²SCAN+rVV10": {"on_each_member's_sign": {"agree": 0, "disagree": 0, "too_close_to_tell": 4}, "on_each_pair's_order": {"agree": 0, "disagree": 0, "too_close_to_tell": 6}, "mean_difference": 0.0, "mean_absolute_difference_as_percent_of_the_mean_size": null, "mean_absolute_difference_in_changes_between_members_as_percent_of_their_mean_size": null}, "LDA against r²SCAN+rVV10": {"on_each_member's_sign": {"agree": 0, "disagree": 0, "too_close_to_tell": 4}, "on_each_pair's_order": {"agree": 0, "disagree": 0, "too_close_to_tell": 6}, "mean_difference": 0.0, "mean_absolute_difference_as_percent_of_the_mean_size": null, "mean_absolute_difference_in_changes_between_members_as_percent_of_their_mean_size": null}, "HSE06 against r²SCAN+rVV10": {"on_each_member's_sign": {"agree": 0, "disagree": 0, "too_close_to_tell": 4}, "on_each_pair's_order": {"agree": 0, "disagree": 0, "too_close_to_tell": 6}, "mean_difference": 0.0, "mean_absolute_difference_as_percent_of_the_mean_size": null, "mean_absolute_difference_in_changes_between_members_as_percent_of_their_mean_size": null}}}, {"quantity": "the polar phase's gap, in eV", "methods_and_checks": ["DFT, from structures that the learned potential PET-MAD proposed. Each semilocal functional has its own relaxations, and any other method is a single point on those of r²SCAN+rVV10. A film is a bulk cell, strained from its own composition's stress-free polar phase. The gap counts a defect's level. The nearest checks against measurements follow. The HSE06 gap, against a film of Hf0.5Zr0.5O2: 6% too high on 1 value (mark 10%). This met our marks."], "members": [{"member": "(001)", "r²SCAN+rVV10": 4.99, "r²SCAN": 4.99, "PBEsol": 4.39, "LDA": 4.37, "HSE06": 6.16, "G₀W₀@r²SCAN": 6.5}, {"member": "(111)", "r²SCAN+rVV10": 4.99, "r²SCAN": 4.99, "PBEsol": 4.39, "LDA": 4.38, "HSE06": 6.15}, {"member": "(011)", "r²SCAN+rVV10": 4.99, "r²SCAN": 4.99, "PBEsol": 4.39, "LDA": 4.39, "HSE06": 6.16}, {"member": "(101)", "r²SCAN+rVV10": 4.98, "r²SCAN": 4.99, "PBEsol": 4.38, "LDA": 4.37, "HSE06": 6.15}], "agreement": {"margin": 0.03, "all methods": {"on_each_member's_sign": {"agree": 4, "disagree": 0}, "on_each_pair's_order": {"agree": 0, "disagree": 0, "too_close_to_tell": 6}}, "r²SCAN against r²SCAN+rVV10": {"on_each_member's_sign": {"agree": 4, "disagree": 0}, "on_each_pair's_order": {"agree": 0, "disagree": 0, "too_close_to_tell": 6}, "mean_difference": 0.0025, "mean_absolute_difference_as_percent_of_the_mean_size": 0.1, "mean_absolute_difference_in_changes_between_members_as_percent_of_their_mean_size": null}, "PBEsol against r²SCAN+rVV10": {"on_each_member's_sign": {"agree": 4, "disagree": 0}, "on_each_pair's_order": {"agree": 0, "disagree": 0, "too_close_to_tell": 6}, "mean_difference": -0.6, "mean_absolute_difference_as_percent_of_the_mean_size": 12.0, "mean_absolute_difference_in_changes_between_members_as_percent_of_their_mean_size": null}, "LDA against r²SCAN+rVV10": {"on_each_member's_sign": {"agree": 4, "disagree": 0}, "on_each_pair's_order": {"agree": 0, "disagree": 0, "too_close_to_tell": 6}, "mean_difference": -0.61, "mean_absolute_difference_as_percent_of_the_mean_size": 12.2, "mean_absolute_difference_in_changes_between_members_as_percent_of_their_mean_size": null}, "HSE06 against r²SCAN+rVV10": {"on_each_member's_sign": {"agree": 4, "disagree": 0}, "on_each_pair's_order": {"agree": 0, "disagree": 0, "too_close_to_tell": 6}, "mean_difference": 1.17, "mean_absolute_difference_as_percent_of_the_mean_size": 23.4, "mean_absolute_difference_in_changes_between_members_as_percent_of_their_mean_size": null}}}, {"quantity": "the barrier to uniform reversal by the tetragonal structure, in meV per formula unit", "methods_and_checks": ["DFT, from structures that the learned potential PET-MAD proposed. Each semilocal functional has its own relaxations, and any other method is a single point on those of r²SCAN+rVV10. A film is a bulk cell, strained from its own composition's stress-free polar phase. A barrier is its top over the starting state, so it leaves out the larger climb from any lower structure on the way. Barriers have no measured values. The nearest checks against measurements follow, for r²SCAN+rVV10. The steepest slope of a uniform reversal's energy against its polarisation, on the route where it's least, against the coercive fields along c of (111) HfO2 films with Ce, Y or Zr: 7.7 times as large on 5 values (mark 50%). This missed our marks. Films switch by nuclei and moving walls."], "members": [{"member": "(001)", "r²SCAN+rVV10": 89.5, "r²SCAN": 88.6, "PBEsol": 82.8, "LDA": 81.5, "HSE06": 82.4, "RPA@r²SCAN": 86.8}, {"member": "(111)", "r²SCAN+rVV10": 83.7, "r²SCAN": 81.7, "PBEsol": 77.7, "LDA": 77.5, "HSE06": 74.6}, {"member": "(011)", "r²SCAN+rVV10": 83.3, "r²SCAN": 84.3, "PBEsol": 77.4, "LDA": 76.6, "HSE06": 75.4}, {"member": "(101)", "r²SCAN+rVV10": 90.7, "r²SCAN": 89.0, "PBEsol": 84.2, "LDA": 83.9, "HSE06": 83.2}], "agreement": {"margin": 2.0, "all methods": {"on_each_member's_sign": {"agree": 4, "disagree": 0}, "on_each_pair's_order": {"agree": 4, "disagree": 0, "too_close_to_tell": 2}}, "r²SCAN against r²SCAN+rVV10": {"on_each_member's_sign": {"agree": 4, "disagree": 0}, "on_each_pair's_order": {"agree": 4, "disagree": 0, "too_close_to_tell": 2}, "mean_difference": -0.9, "mean_absolute_difference_as_percent_of_the_mean_size": 1.6, "mean_absolute_difference_in_changes_between_members_as_percent_of_their_mean_size": 35.0}, "PBEsol against r²SCAN+rVV10": {"on_each_member's_sign": {"agree": 4, "disagree": 0}, "on_each_pair's_order": {"agree": 4, "disagree": 0, "too_close_to_tell": 2}, "mean_difference": -6.27, "mean_absolute_difference_as_percent_of_the_mean_size": 7.2, "mean_absolute_difference_in_changes_between_members_as_percent_of_their_mean_size": 10.4}, "LDA against r²SCAN+rVV10": {"on_each_member's_sign": {"agree": 4, "disagree": 0}, "on_each_pair's_order": {"agree": 4, "disagree": 0, "too_close_to_tell": 2}, "mean_difference": -6.93, "mean_absolute_difference_as_percent_of_the_mean_size": 8.0, "mean_absolute_difference_in_changes_between_members_as_percent_of_their_mean_size": 19.6}, "HSE06 against r²SCAN+rVV10": {"on_each_member's_sign": {"agree": 4, "disagree": 0}, "on_each_pair's_order": {"agree": 4, "disagree": 0, "too_close_to_tell": 2}, "mean_difference": -7.9, "mean_absolute_difference_as_percent_of_the_mean_size": 9.1, "mean_absolute_difference_in_changes_between_members_as_percent_of_their_mean_size": 22.9}}}, {"quantity": "the barrier to uniform reversal across the cation planes, in meV per formula unit", "methods_and_checks": ["DFT, from structures that the learned potential PET-MAD proposed. Each semilocal functional has its own relaxations, and any other method is a single point on those of r²SCAN+rVV10. A film is a bulk cell, strained from its own composition's stress-free polar phase. A barrier is its top over the starting state, so it leaves out the larger climb from any lower structure on the way. Barriers have no measured values. The nearest checks against measurements follow, for r²SCAN+rVV10. The steepest slope of a uniform reversal's energy against its polarisation, on the route where it's least, against the coercive fields along c of (111) HfO2 films with Ce, Y or Zr: 7.7 times as large on 5 values (mark 50%). This missed our marks. Films switch by nuclei and moving walls."], "members": [{"member": "(001)", "r²SCAN+rVV10": 168.9, "r²SCAN": 180.6, "PBEsol": 172.0, "LDA": 172.0, "HSE06": 197.2, "RPA@r²SCAN": 183.4}, {"member": "(111)", "r²SCAN+rVV10": 162.6, "r²SCAN": 176.3, "PBEsol": 165.6, "LDA": 162.9, "HSE06": 191.1}, {"member": "(011)", "r²SCAN+rVV10": 168.5, "r²SCAN": 181.7, "PBEsol": 171.5, "LDA": 157.7, "HSE06": 197.8}, {"member": "(101)", "r²SCAN+rVV10": 159.6, "r²SCAN": 174.0, "PBEsol": 162.7, "LDA": 158.4, "HSE06": 187.6}], "agreement": {"margin": 2.0, "all methods": {"on_each_member's_sign": {"agree": 4, "disagree": 0}, "on_each_pair's_order": {"agree": 3, "disagree": 1, "too_close_to_tell": 2}}, "r²SCAN against r²SCAN+rVV10": {"on_each_member's_sign": {"agree": 4, "disagree": 0}, "on_each_pair's_order": {"agree": 5, "disagree": 0, "too_close_to_tell": 1}, "mean_difference": 13.2, "mean_absolute_difference_as_percent_of_the_mean_size": 8.0, "mean_absolute_difference_in_changes_between_members_as_percent_of_their_mean_size": 25.4}, "PBEsol against r²SCAN+rVV10": {"on_each_member's_sign": {"agree": 4, "disagree": 0}, "on_each_pair's_order": {"agree": 5, "disagree": 0, "too_close_to_tell": 1}, "mean_difference": 3.05, "mean_absolute_difference_as_percent_of_the_mean_size": 1.8, "mean_absolute_difference_in_changes_between_members_as_percent_of_their_mean_size": 1.2}, "LDA against r²SCAN+rVV10": {"on_each_member's_sign": {"agree": 4, "disagree": 0}, "on_each_pair's_order": {"agree": 3, "disagree": 1, "too_close_to_tell": 2}, "mean_difference": -2.15, "mean_absolute_difference_as_percent_of_the_mean_size": 2.3, "mean_absolute_difference_in_changes_between_members_as_percent_of_their_mean_size": 127.8}, "HSE06 against r²SCAN+rVV10": {"on_each_member's_sign": {"agree": 4, "disagree": 0}, "on_each_pair's_order": {"agree": 5, "disagree": 0, "too_close_to_tell": 1}, "mean_difference": 28.5, "mean_absolute_difference_as_percent_of_the_mean_size": 17.3, "mean_absolute_difference_in_changes_between_members_as_percent_of_their_mean_size": 12.1}}}, {"quantity": "the barrier on the lowest free path found, in meV per formula unit", "methods_and_checks": ["DFT, from structures that the learned potential PET-MAD proposed. Each semilocal functional has its own relaxations, and any other method is a single point on those of r²SCAN+rVV10. A film is a bulk cell, strained from its own composition's stress-free polar phase. A barrier is its top over the starting state, so it leaves out the larger climb from any lower structure on the way. On a free path the rows of atoms needn't reverse in step, so its barrier depends on the cell's size. The main method is r²SCAN+rVV10. The other methods have only the saddle that is highest in the main one. Barriers have no measured values. The nearest checks against measurements follow, for r²SCAN+rVV10. The steepest slope of a uniform reversal's energy against its polarisation, on the route where it's least, against the coercive fields along c of (111) HfO2 films with Ce, Y or Zr: 7.7 times as large on 5 values (mark 50%). This missed our marks. Films switch by nuclei and moving walls."], "members": [{"member": "(001)", "r²SCAN+rVV10": 35.9, "r²SCAN": 35.7, "LDA": 35.6, "HSE06": 38.0}, {"member": "(111)", "r²SCAN+rVV10": 42.0, "r²SCAN": 42.0, "PBEsol": 38.9, "LDA": 41.7, "HSE06": 40.9}, {"member": "(011)", "r²SCAN+rVV10": 36.7, "r²SCAN": 36.5, "PBEsol": 33.6, "LDA": 36.5, "HSE06": 33.4}, {"member": "(101)", "r²SCAN+rVV10": 56.6, "PBEsol": 56.0, "LDA": 55.4}]}, {"quantity": "the polarisation that reverses by the tetragonal structure, in μC/cm²", "methods_and_checks": ["DFT, from structures that the learned potential PET-MAD proposed. Each semilocal functional has its own relaxations, and any other method is a single point on those of r²SCAN+rVV10. A film is a bulk cell, strained from its own composition's stress-free polar phase. The nearest checks against measurements follow, for r²SCAN+rVV10. The polarisation by the tetragonal route, against spontaneous ones inferred from Y-doped HfO2 films: 12% off on 3 values (mark 20%). This met our marks. That polarisation, against √3 times the remanent one of (111) HfO2 films with Ce, Y or Zr: 2.1 times as large on 5 values (mark 20%); the changes are 46% off; 2 of 2 go the right way. This missed our marks. A remanent value counts only the part of a film that is polar and switches."], "members": [{"member": "(001)", "r²SCAN+rVV10": 57.2, "r²SCAN": 55.4, "PBEsol": 57.5, "LDA": 59.6}, {"member": "(111)", "r²SCAN+rVV10": 56.0, "r²SCAN": 54.2, "PBEsol": 56.4, "LDA": 58.8}, {"member": "(011)", "r²SCAN+rVV10": 56.1, "r²SCAN": 54.5, "PBEsol": 56.5, "LDA": 58.7}, {"member": "(101)", "r²SCAN+rVV10": 56.1, "r²SCAN": 54.1, "PBEsol": 56.4, "LDA": 58.9}], "agreement": {"margin": 0.3, "all methods": {"on_each_member's_sign": {"agree": 4, "disagree": 0}, "on_each_pair's_order": {"agree": 3, "disagree": 0, "too_close_to_tell": 3}}, "r²SCAN against r²SCAN+rVV10": {"on_each_member's_sign": {"agree": 4, "disagree": 0}, "on_each_pair's_order": {"agree": 3, "disagree": 0, "too_close_to_tell": 3}, "mean_difference": -1.8, "mean_absolute_difference_as_percent_of_the_mean_size": 3.2, "mean_absolute_difference_in_changes_between_members_as_percent_of_their_mean_size": 33.3}, "PBEsol against r²SCAN+rVV10": {"on_each_member's_sign": {"agree": 4, "disagree": 0}, "on_each_pair's_order": {"agree": 3, "disagree": 0, "too_close_to_tell": 3}, "mean_difference": 0.35, "mean_absolute_difference_as_percent_of_the_mean_size": 0.6, "mean_absolute_difference_in_changes_between_members_as_percent_of_their_mean_size": 11.1}, "LDA against r²SCAN+rVV10": {"on_each_member's_sign": {"agree": 4, "disagree": 0}, "on_each_pair's_order": {"agree": 3, "disagree": 0, "too_close_to_tell": 3}, "mean_difference": 2.65, "mean_absolute_difference_as_percent_of_the_mean_size": 4.7, "mean_absolute_difference_in_changes_between_members_as_percent_of_their_mean_size": 38.9}}}, {"quantity": "the polarisation that reverses across the cation planes, in μC/cm²", "methods_and_checks": ["DFT, from structures that the learned potential PET-MAD proposed. Each semilocal functional has its own relaxations, and any other method is a single point on those of r²SCAN+rVV10. A film is a bulk cell, strained from its own composition's stress-free polar phase. The nearest checks against measurements follow, for r²SCAN+rVV10. The polarisation by the tetragonal route, against spontaneous ones inferred from Y-doped HfO2 films: 12% off on 3 values (mark 20%). This met our marks. That polarisation, against √3 times the remanent one of (111) HfO2 films with Ce, Y or Zr: 2.1 times as large on 5 values (mark 20%); the changes are 46% off; 2 of 2 go the right way. This missed our marks. A remanent value counts only the part of a film that is polar and switches."], "members": [{"member": "(001)", "r²SCAN+rVV10": 67.3, "r²SCAN": 68.4, "PBEsol": 67.2, "LDA": 67.2}, {"member": "(111)", "r²SCAN+rVV10": 67.1, "r²SCAN": 68.2, "PBEsol": 66.8, "LDA": 66.5}, {"member": "(011)", "r²SCAN+rVV10": 67.2, "r²SCAN": 68.2, "PBEsol": 66.8, "LDA": 66.7}, {"member": "(101)", "r²SCAN+rVV10": 67.3, "r²SCAN": 68.6, "PBEsol": 67.0, "LDA": 66.6}], "agreement": {"margin": 0.3, "all methods": {"on_each_member's_sign": {"agree": 4, "disagree": 0}, "on_each_pair's_order": {"agree": 0, "disagree": 0, "too_close_to_tell": 6}}, "r²SCAN against r²SCAN+rVV10": {"on_each_member's_sign": {"agree": 4, "disagree": 0}, "on_each_pair's_order": {"agree": 0, "disagree": 0, "too_close_to_tell": 6}, "mean_difference": 1.13, "mean_absolute_difference_as_percent_of_the_mean_size": 1.7, "mean_absolute_difference_in_changes_between_members_as_percent_of_their_mean_size": null}, "PBEsol against r²SCAN+rVV10": {"on_each_member's_sign": {"agree": 4, "disagree": 0}, "on_each_pair's_order": {"agree": 0, "disagree": 0, "too_close_to_tell": 6}, "mean_difference": -0.275, "mean_absolute_difference_as_percent_of_the_mean_size": 0.4, "mean_absolute_difference_in_changes_between_members_as_percent_of_their_mean_size": null}, "LDA against r²SCAN+rVV10": {"on_each_member's_sign": {"agree": 4, "disagree": 0}, "on_each_pair's_order": {"agree": 0, "disagree": 0, "too_close_to_tell": 6}, "mean_difference": -0.475, "mean_absolute_difference_as_percent_of_the_mean_size": 0.7, "mean_absolute_difference_in_changes_between_members_as_percent_of_their_mean_size": null}}}]}